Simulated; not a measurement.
{"material": "amorphous SiO₂/largely crystalline HfO₂ with an oxide layer of 75% Sr and 25% Sn", "family": "dipole layers between amorphous silica and largely crystalline hafnia", "design": {"dopant": "Sr", "codopant": "Sn", "share": 25}, "added_cations_1e14_per_cm2": {"Sn": 1.81, "Sr": 5.44}, "method": "Learned potentials made this structure. NEP89 quenched the two films, and PET-MAD relaxed them, and then, with every mass set to 25 u, melted the middle of the stack at 5000 K, held it at 3200 K for 4.5 ps, cooled it to 1400 K in 9 ps and then to 100 K, and relaxed it. r²SCAN in our DFT code at 500 eV (PAW, Γ point, dipole correction) then relaxed it for up to 12 steps, towards 0.12 eV/Å. Atoms tagged 0 stayed where the potentials put them, and those tagged 2 moved as one body. The undoped stacks' and crystalline oxides' values were calculated beforehand in our DFT code, with the same PAW files. A threshold shift is the vacuum step of a blank, which is the same stack with a layer of HfO₂, less this stack's.", "check_against_measurements": {"summary": "This method missed its check against measured shifts twice. At first, against the stack with no layer, only three of La, Al, Y, Mg and Sc had the right sign, where four were asked. The blank was brought in after that, and Ti, Ta, Sr and three lanthanides were tried, the last with Y standing in for them in the melt. Differences between layers were then 0.32 V off (root mean square), where 0.25 was allowed and predicting no change gives 0.44. Against the blank, ten of the 11 shifts were too negative, and two of the three measured as positive weren't reproduced. The most negative shift was about twice the largest reported for it, and for the four new elements with negative measured shifts, differences were no better than predicting none. So the check supports a large change's direction, and not its size. Most measured doses are unknown, and two values are inferred from abstracts. The other elements, and the gap, thickness and energy, are unchecked.", "properties": {"threshold shift": {"bar": "missed, with differences between layers 0.32 V off, where 0.25 was allowed and predicting no change gives 0.44, and two of three measured positive shifts not reproduced", "least_change_taken_as_resolved": "0.75 V"}}}, "limits": "There is no silicon channel, gate metal or fixed charge, and the layer was put at the interface by hand. The potentials have no explicit long-range electrostatics. PET-MAD's energies favour large dipoles more than r²SCAN's do, so it probably exaggerates differences between layers. The slab's free faces can set its gap. The melt's height is fixed by an assumed volume for each oxide, which the added thickness mostly repeats.", "zero_of_the_shifts": "The blank only adds HfO₂ to HfO₂, which should shift nothing, yet its vacuum step lies 0.26 ± 0.05 V from that of the stack with no layer, for an unknown cause. So the zero of these shifts is unsure by about that much, and those from the blank were mostly more negative than the measured ones.", "cells": 121, "threshold_shift_V": {"mean": -0.89, "standard_error": 0.088}, "added_thickness_angstrom": {"mean": 2.574, "standard_error": 0.023}, "slab_gap_r2SCAN_plus_HSE06_opening_eV": {"mean": 4.244, "standard_error": 0.057}, "energy_per_cation_from_crystalline_oxide_eV": {"mean": -0.714, "standard_error": 0.031}, "single_cells_shifts_V": [-0.4, -1.88, -2.14, -0.76, 0.6, -0.2, -1.88, -0.55, -0.06, -1.46, -0.99, -0.19, -1.12, 0.72, -2.46, -0.6, 0.67, -0.73, -2.12, -1.9, -0.06, -1.03, 0.16, -2.1, -2.82, -0.74, -1.04, 0.05, -0.83, -1.54, 0.42, -0.11, -2.9, -0.98, -0.54, -2.21, -1.25, -0.96, -0.27, -2.2, 0.17, -0.57, 0.42, -0.51, -1.09, 1.24, -0.77, -0.15, 0.07, -0.51, -1.18, -1.25, -2.31, -1.6, -0.32, -2.46, -0.46, -1.11, 1.19, -1.08, -1.59, -0.22, -1.12, -1.64, -0.49, -0.76, -0.35, -0.82, -0.98, -0.01, -2.15, -0.43, -1.94, -2.03, 0.02, 0.05, -1.01, -0.55, -1.44, -2.38, 0.81, -2.26, -1.41, -1.24, -1.09, -1.13, 0.27, -1.92, -0.06, -2.2, -1.55, -1.2, -1.28, -2.64, -0.59, -0.12, -1.29, 0.64, -1.38, -0.5, -1.42, -0.25, -2.08, 1.26, -3.47, -0.9, -2.69, 1.09, -0.44, -0.9, -1.08, -1.6, -1.05, -0.62, 0.34, 0.23, -0.31, -0.46, 0.47, -1.55, -1.59], "report": "Means over 121 cells, each ± its standard error. Learned potentials melted, quenched and relaxed them, and r²SCAN relaxed their middles further.\nLeft out: 6 because the gap was under 0.2 eV; 1 because an atom of the melt reached an outer face.\nThreshold shift from the blank: −0.89 ± 0.09 V. Single cells scatter by 0.97 V, with quartiles of −1.55, −0.90 and −0.22 V.\nThat is a dipole of −0.33 ± 0.03 D for each added cation, counted positive where the hafnia's side is positive.\nFrom the stack with no layer, the shift would be −0.62 ± 0.09 V. The check against measurements didn't settle which zero is better.\nFormal ionic charges on the same atoms, with no electronic screening, would give −1.18 ± 0.34 V from the blank.\nIn 3 of the cells, HSE06 at fixed atoms moves the shift by −0.06 ± 0.02 V. That isn't included.\nNo measured shift was compared for Sn.\nMeasured with Sr alone, in other stacks: the most negative of five caps of unknown dose (Kirsch et al., Applied Physics Letters, 2008), whose shifts were 0.25 to 0.6 V in size (Sivasubramani et al., VLSI Symposium 2007).\nSn: effective coordination number 4.9, with Sn–O bonds of 2.02 Å. Of its oxygens, 36% also bind Si and 57% Hf. Its depths have a standard deviation of 1.8 Å.\nSr: effective coordination number 5.2, with Sr–O bonds of 2.53 Å. Of its oxygens, 51% also bind Si and 55% Hf. Its depths have a standard deviation of 2.2 Å.\nAgainst the stack with no layer, Si–O–Si bridges change by −1.7 ± 0.2 a cell, and oxygens on just one Si by +3.6 ± 0.4. Against the blank, whose HfO₂ itself opens about two bridges, they change by +0.3 ± 0.2 and −0.4 ± 0.4.\nThickness added to the stack with no layer: +2.57 ± 0.02 Å. The melt was held 2.62 Å taller, by an assumed 36.1 Å³ for each added cation with its oxygen, so this thickness mostly repeats an input.\nGap of the whole slab: 4.24 ± 0.06 eV, against 5.09 in the blank. It is r²SCAN's mean of 3.19 eV, plus the 1.05 eV that HSE06 adds in 3 of the cells.\nIn r²SCAN the highest filled state lies 95% on O, with 33% in the two unmelted outer layers. In r²SCAN the lowest empty state lies 58% on O, 23% on Sn, 9% on Hf, with 9% in the two unmelted outer layers. A state's shares are as our DFT code divides it among the atoms, and another division would give other shares.\nEnergy to take in a cation from SnO₂ (space group 136, relaxed in r²SCAN in VASP) and SrO (space group 225, relaxed in r²SCAN in VASP): −0.71 ± 0.03 eV. It includes what the fast quench leaves in the glass.\nr²SCAN's root mean square force on the melted atoms was 0.25 eV/Å before it relaxed them. The largest force left in a cell has a median of 0.10 eV/Å, and is at most 1.41.", "run_times": ["melt and quench of 2 cells with the learned potential PET-MAD, 64 runs (162 atoms): 2,131 to 4,715 s each on 4 vCPUs (AMD EPYC, Intel Xeon).", "r²SCAN relaxation in our DFT code, 127 runs (162 atoms): 116 to 2,075 s each on 16 vCPUs (AMD EPYC, Intel Xeon).", "HSE06 single point in our DFT code, 3 runs (162 atoms): 518 to 958 s each on 16 vCPUs (AMD EPYC)."]}